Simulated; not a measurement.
{"formula": "CdGaAsS", "space_group": "R3m", "property": "point defect", "of": {"defect": "Gd on Cd's site"}, "method": {"name": "HSE06 supercell at one k-point, with the atoms held where r²SCAN left them after a search in PBEsol, and corrected for its size, with the 4f electrons of Gd held in the core, as many as Gd³⁺ has", "program": "VASP 6.6.1, with our DFT code for the band gap and the permittivities, and pydefect 0.10.1 for the correction", "known_error": "This sort of defect wasn't checked systematically, but donors' levels deeper than 0.1 eV were 0.3 eV from measured ones on average, and anion vacancies' 0.5 eV; any level at which the 4f shell of Gd gains or loses an electron is missing, and so is any charge that needs one."}, "notes": ["Charges from +1 to −1 were calculated, in a supercell of 48 atoms whose images lie 10.8 Å apart. There, at one mean-value k-point, away from Γ, VASP relaxed ten defect structures with PBEsol, and then, with r²SCAN, the best at each charge that the defect held. A relaxation stops, often at its first step in the second functional, once it is predicted to gain under 4 meV more in the first or 8 meV in the second, and that gain is counted. One that runs out of steps may have up to 50 meV left. The size correction (after Kumagai and Oba) uses a static permittivity of 11.3 to 11.7 by axis.", "Only the nearest neighbours are listed, so longer bonds may be left out.", "A shallow level's depth isn't the hybrid's own, since the model takes its mass and permittivity from the study in r²SCAN."], "caution": "Some of these results are doubtful; see the notes after them.", "structure": {"cell": {"a": 4.05, "c": 20.212}, "sites": [["Cd", "3a", 0, 0, 0], ["Ga", "3a", 0, 0, 0.4996], ["As", "3a", 0, 0, 0.8709], ["S", "3a", 0, 0, 0.3844]], "relaxed_in": "r²SCAN", "starting_structure": "a calculated one, made by putting other elements into a structure from the Materials Project or the Crystallography Open Database and relaxing it with the learned potential PET-OMat"}, "values": {"host_band_gap_eV": 1.39, "stable_charges": [1, 0], "transition_levels": [{"charges": "+1/0", "above_valence_band_eV": 1.39, "below_conduction_band_eV": 0.0, "kind": "shallow donor"}]}, "ground_state": {"method": "r²SCAN", "program": "our DFT code", "energy_above_hull_meV_per_atom": 12, "magnetic_order": "none"}, "notes_on_the_results": {"notes": ["VASP then ran HSE06 on two of the defect's structures and on the perfect cell, with the atoms held. Those are the states that were stable in r²SCAN or might become so, and the hybrid hasn't tested any other charge. The valence-band top is the perfect cell's highest level, moved by r²SCAN's step from its k-point to the true top, and the gap of 1.4 eV is HSE06's by our DFT code.", "As the Fermi level rises through the gap, the defect's charge goes from +1 to 0. (+1/0) is shallow: no deeper state of its electron was found, and a hydrogen-like model with a calculated band mass of 0.094 free-electron masses binds it by under 0.01 eV. No negative state was found to be stable in the gap.", "Counting from the valence-band top, the study from r²SCAN's energies, in the same gap, has (+1/0) shallow, under 0.01 eV from the conduction-band bottom by a hydrogen-like model.", "At a charge of +1, it has 3 S at 2.62 Å and 1 As at 2.81 Å, where Cd had 3 S at 2.56 Å and 1 As at 2.61 Å.", "In HSE06 some of the charge is in a band at a charge of 0, so that state is left out.", "The 4f electrons of Gd are held in the core, so any band edge, level or trapping that they would bring is left out. At a charge of −1 the extra electrons spread widely from each of the search's usual starting structures that settled in PBEsol, whose conduction band lies too low. So four distorted starting structures were relaxed again at a k-point where that band lies 0.29 eV higher. The lowest structure that kept those electrons localised gave no such state back at the usual k-point, with its atoms held. A DX centre isn't ruled out.", "These further numbers aren't settled. A state at a charge of 0 isn't counted, since some of the charge is in a band. If it is counted, then by HSE06's own states, at +1 and 0, (+1/0) lies 0.91 eV inside the conduction band. The energy of so spread an electron depends on the cell. At its one k-point, the perfect crystal's lowest empty level lies 1.18 eV above the conduction-band bottom, and the electron gains up to 0.11 eV by exchange with itself.", "The remaining notes are on the crystal's structure and ground state.", "At its size, the gap in r²SCAN is typically 20 to 40% too narrow, by our tests, and can be under half the real one."]}, "run_times": {"this_property": ["Our DFT code, r²SCAN single point (4 atoms, 108 k-points): 4 s on 4 vCPUs (AMD EPYC 9R45).", "Our DFT code, HSE06 single point with band energies (4 atoms, 196 k-points, bands at 2 k-points): 58 s on 16 vCPUs (Intel Xeon).", "Our DFT code, r²SCAN single point with band energies (4 atoms, 196 k-points, bands at 4 k-points): 4 s on 4 vCPUs (AMD EPYC).", "Our DFT code, r²SCAN DFPT Γ-point phonons, permittivity and Born charges with their ground state (4 atoms, 256 k-points, further k-points of its own for the field's response): 25 s on 16 vCPUs (AMD EPYC).", "pydefect, finite-size charge corrections, 11 runs: 2 s each on 4 vCPUs (AMD EPYC), summing to 22 s.", "Its runs, timed or not, include those on the perfect crystal, and the semilocal search for the defect's structures."]}}